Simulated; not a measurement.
{"formula": "Li3Ni2TiO6", "space_group": "C2/m", "property": "relaxed structure and formation energy", "method": {"name": "r²SCAN+U (U = 2.4 eV on Ni and 1.4 eV on Ti)", "program": "dft", "known_error": "On oxides and halides with a U in our tests, it missed measured formation enthalpies by 0.03 eV per atom and volumes by 1% on average. Its competing phases and elements may have used any of our builds. Put on one zero, their energies agreed within 0.13 meV per atom in nine of ten, but about one magnetic run in fifty ended in another state."}, "notes": ["A learned potential took the relaxation's first steps, and DFT finished it. No distortion of lower symmetry was looked for, except any that an order of spins or orbitals brings, so the crystal may be unstable against one.", "The hull is built from a list of measured and predicted phases of these elements, in the same method. Most of those were relaxed by a learned potential and then loosely by DFT, which in a few left the potential's cell as it was.", "The energies of the metals with a U, and of O₂, F₂ and Cl₂, each have a shift that is fitted to measured formation enthalpies.", "The states at the Fermi level are averaged over about 0.1 eV.", "A label such as Li1 counts that element's sites, in the structure's order.", "The formation energy is relative to bcc Li, Ni's fitted energy, Ti's fitted energy and O₂'s fitted energy.", "Our list of phases has no other structure of this formula, so none was compared.", "The relaxed crystal is itself among the listed phases, one from the Materials Project.", "r²SCAN+U can choose the wrong magnetic order, or give one to a crystal that really has none."], "caution": "Some of these results are doubtful; see the notes after them.", "structure": {"cell": {"a": 12.843, "b": 2.898, "c": 5.831, "beta": 103.08}, "sites": [["Li", "2a", 0, 0, 0], ["Li", "4i", 0.3268, 0, 0.6714], ["Ni", "4i", 0.3312, 0, 0.1606], ["Ti", "2c", 0, 0, 0.5], ["O", "4i", 0.1576, 0, 0.5933], ["O", "4i", 0.1676, 0, 0.0672], ["O", "4i", 0.4968, 0, 0.7258]], "relaxed_in": "r²SCAN+U (U = 2.4 eV on Ni and 1.4 eV on Ti)", "before_relaxation": {"source": "a calculated one from the Materials Project", "space_group": "C2/m", "cell": {"a": 12.98, "b": 2.923, "c": 5.904, "beta": 103.19}, "sites": [["Li", "2a", 0, 0, 0], ["Li", "4i", 0.3275, 0, 0.6708], ["Ni", "4i", 0.3312, 0, 0.1619], ["Ti", "2c", 0, 0, 0.5], ["O", "4i", 0.1568, 0, 0.5901], ["O", "4i", 0.1676, 0, 0.0682], ["O", "4i", 0.4975, 0, 0.7255]]}}, "values": {"formation_energy_eV_per_atom": -2.097, "energy_above_hull_meV_per_atom": 51, "band_gap_eV": 0.0, "states_at_fermi_level_per_eV_per_atom": 0.26, "unenhanced_sommerfeld_coefficient_mJ_per_K2_per_mol_of_atoms": 0.61, "density_g_per_cm3": 4.43, "volume_Å3_per_atom": 8.81, "magnetic_order": "antiferromagnetic", "kind_of_order_is_decided_in_this_method": true, "net_moment_μB_per_formula_unit": 0.0, "dimensions_of_bonding": 3, "is_polar": false, "nearest_neighbours_Å": {"Ti–O": 1.96, "Ni–O": 1.97, "Li–O": 2.09}, "neighbours": {"Li1 and Li2": "6 O at 2.09 to 2.16 Å [LiO₆ octahedron, angles 81 to 96°]", "Ni": "6 O at 1.97 to 2.16 Å [NiO₆ octahedron, angles 83 to 95°]", "Ti": "6 O (4 at 1.96 and 2 at 1.97 Å) [TiO₆ octahedron, angles 85 to 95°]", "O1": "1 Ti at 1.97 Å, 2 Ni at 2.02 Å and 3 Li (1 at 2.12 and 2 at 2.16 Å)", "O2": "3 Ni (2 at 1.97 and 1 at 2.05 Å) and 3 Li (2 at 2.09 and 1 at 2.10 Å)", "O3": "2 Ti at 1.96 Å, 3 Li (1 at 2.13 and 2 at 2.15 Å) and 1 Ni at 2.16 Å"}, "shortest_distances_of_other_pairs_Å": {"Li–Ni": 2.84, "Ni–Ni": 2.86, "Li–Li": 2.86, "Ti–Ti": 2.9, "Li–Ti": 2.92, "Ni–Ti": 2.96}, "lowest_mixture_of_other_formulas": [{"formula": "Li2TiO3", "space_group": "C2/c", "share_of_atoms": 0.5, "formation_energy_eV_per_atom": -2.877, "structure_is_from": "the Materials Project"}, {"formula": "NiO", "space_group": "Fm-3m", "share_of_atoms": 0.25, "formation_energy_eV_per_atom": -1.234, "structure_is_from": "the Materials Project"}, {"formula": "Li2NiO3", "space_group": "C2/m", "share_of_atoms": 0.25, "formation_energy_eV_per_atom": -1.604, "structure_is_from": "the Materials Project"}], "energy_above_that_mixture_meV_per_atom": 51}, "notes_on_the_results": {"notes": ["Through its 6 O, Li1 shares edges with 6 Li, 4 Ni and 2 Ti, and corners with 2 Ni and 4 Ti. Through its 6 O, Li2 shares edges with 6 Li, 4 Ni and 2 Ti, and corners with 5 Ni and 1 Ti. Through its 6 O, Ni shares edges with 6 Li, 4 Ni and 2 Ti, and corners with 6 Li. Through its 6 O, Ti shares edges with 6 Li, 4 Ni and 2 Ti, and corners with 6 Li.", "Occupations of the d shells' natural orbitals, out of 1 for each spin, with U = 2.4 eV on Ni and 1.4 eV on Ti: Ni, majority 1.00 × 3, 0.99, 0.86 and minority 1.00, 0.99 × 2, 0.22, 0.18; Ti, 0.30 × 2, 0.18, 0.17, 0.16 in both spins.", "The electrons with a U may settle in several states, and this is the lowest that a search found in this cell.", "Its Fermi level lies about 0.6 eV below a gap of about 1.2 eV, with 2 holes between them for every 24 atoms.", "The crystal comes out as a metal with its U, which suits insulators: a U favours moments, and an order of charges or orbitals that would open a gap can be missed."]}, "run_times": {"relaxation_and_ground_state": ["The learned potential PET-OMat, first guess at the structure, which DFT may not use (12 atoms): 9 s on 4 vCPUs (Intel Xeon).", "r²SCAN+U single point, 8 runs: from 8 s (12 atoms, 200 k-points, light settings) to 26 s (12 atoms, 200 k-points, spin-polarised, light settings) on 4 vCPUs (Intel Xeon), summing to 2.2 min.", "r²SCAN+U single point, 12 runs (spin-polarised): from 5 s (24 atoms, 96 k-points, light settings) to 36 s (24 atoms, 486 k-points) on 16 vCPUs, summing to 3.2 min.", "r²SCAN+U search for the lowest filling of the orbitals, 2 runs (spin-polarised, light settings): 12 s (24 atoms, 15 k-points) and 1.7 min (12 atoms, 30 k-points) on 4 vCPUs (Intel Xeon).", "r²SCAN+U relaxation, 2 runs (spin-polarised): 35 s (12 atoms, 405 k-points, 7 steps) and 1.7 min (24 atoms, 486 k-points, 6 steps) on 16 vCPUs (Intel Xeon).", "r²SCAN+U single point with band energies (24 atoms, 486 k-points, bands at 288 k-points, spin-polarised): 65 s on 16 vCPUs (Intel Xeon).", "Together these used 2.0 vCPU-hours."]}}